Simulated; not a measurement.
{"formula": "YFe2O4", "space_group": "P-1", "property": "electric field gradients and quadrupole couplings", "method": {"name": "r²SCAN+U (U = 2.5 eV on Fe)", "program": "dft", "known_error": "In our tests on 74 crystals, none a known magnet or with a U, 83 quadrupole couplings lay typically 10% from the measured ones, but small ones can be far off, and in four salts with nearly degenerate d orbitals Fe's Mössbauer splittings were mostly 1.6 to 3 times too large."}, "notes": ["The gradients are for atoms at rest. Vzz is the tensor's principal value of largest size. A coupling is the size of eQVzz/h, for the isotope's tabulated quadrupole moment Q (Stone, IAEA, INDC(NDS)-0833, 2021). A site's number counts its element's sites in the structure's order.", "The gradients are those of the magnetic state, whose order, uneven filling of the orbitals or slight distortion can give a site a gradient or an asymmetry that the structure's symmetry forbids. Where it makes a site's atoms differ, the largest is given. An NQR line leaves out the hyperfine field of that order, which would split it.", "The remaining notes are on the crystal's structure and ground state.", "In our tests on oxides, the gap in r²SCAN with a U missed measured ones by 0.5 eV on average, and was about as often too wide as too narrow.", "r²SCAN+U can choose the wrong magnetic order, or give one to a crystal that really has none."], "caution": "The crystal's structure or ground state is in some doubt; see the notes after the results.", "values": {"sites": {"Y1": {"Vzz_1e21_V_per_m2": 12.4, "asymmetry": 0.32}, "Y2": {"Vzz_1e21_V_per_m2": 10.7, "asymmetry": 0.46}, "Fe1": {"Vzz_1e21_V_per_m2": -3.18, "asymmetry": 0.2}, "Fe2": {"Vzz_1e21_V_per_m2": 18.8, "asymmetry": 0.27}, "O1": {"Vzz_1e21_V_per_m2": 2.6, "asymmetry": 0.25, "Vzz_axis": "towards a neighbouring Fe", "isotope": "17O", "quadrupole_coupling_size_MHz": 1.61, "highest_NQR_line_MHz": 0.478}, "O2": {"Vzz_1e21_V_per_m2": -2.43, "asymmetry": 0.74, "Vzz_axis": "towards a neighbouring Fe", "isotope": "17O", "quadrupole_coupling_size_MHz": 1.5, "highest_NQR_line_MHz": 0.415}, "O3": {"Vzz_1e21_V_per_m2": 2.25, "asymmetry": 0.17, "Vzz_axis": "towards a neighbouring Fe", "isotope": "17O", "quadrupole_coupling_size_MHz": 1.39, "highest_NQR_line_MHz": 0.415}, "O4": {"Vzz_1e21_V_per_m2": -4.32, "asymmetry": 0.32, "Vzz_axis": "at 88° to its shortest bond (to Fe)", "isotope": "17O", "quadrupole_coupling_size_MHz": 2.67, "highest_NQR_line_MHz": 0.787}}}, "structure": {"cell": {"a": 3.469, "b": 6.06, "c": 8.696, "alpha": 104.58, "beta": 89.83, "gamma": 90.34}, "sites": [["Y", "1a", 0, 0, 0], ["Y", "1e", 0.5, 0.5, 0], ["Fe", "2i", 0.0061, 0.2118, 0.6383], ["Fe", "2i", 0.5011, 0.71, 0.6431], ["O", "2i", 0.0004, 0.7122, 0.1302], ["O", "2i", 0.0132, 0.881, 0.6086], ["O", "2i", 0.4997, 0.7869, 0.8797], ["O", "2i", 0.4963, 0.6407, 0.3787]], "relaxed_in": "r²SCAN+U (U = 2.5 eV on Fe)", "starting_structure": "a calculated one from the Materials Project"}, "ground_state": {"method": "r²SCAN+U", "program": "dft", "energy_above_hull_meV_per_atom": 39, "magnetic_order": "antiferromagnetic"}, "notes_on_the_results": {"notes": ["By Löwdin's projections, O1's p orbital along the axis of Vzz holds 1.67 electrons, and the two across it 1.72 each on average; O2's p orbital along the axis of Vzz holds 1.77 electrons, and the two across it 1.74 each on average; O4's p orbital along the axis of Vzz holds 1.79 electrons, and the two across it 1.72 each on average. These counts move charge from anions to cations, so they compare only between sites with like neighbours, and to about 0.03 electron. In our tests an imbalance of under 0.2 electron followed the gradient poorly.", "The remaining notes are on the crystal's structure and ground state.", "The crystal's structure is within 0.1 Å of space group P2/m.", "The lowest calculated mixture of competing phases rests on the fitted energy of Fe, with which that metal's compounds are usually off by 0.1 eV for each of its atoms, and seldom by over 0.3. Alloys and other metal-rich compounds of Fe are left out in r²SCAN+U, and one of them might lower the mixture.", "The electrons with a U may settle in several states, and this is the lowest that a search found in this cell."]}, "run_times": {"this_property": ["r²SCAN+U single point with electric field gradients (28 atoms, 120 k-points, spin-polarised): 52 s on 16 vCPUs (AMD EPYC).", "r²SCAN+U single point (28 atoms, 120 k-points, spin-polarised): 72 s on 16 vCPUs (AMD EPYC).", "Together these used 33 vCPU-minutes."]}}